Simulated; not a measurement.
{"formula": "Pd13Zn3", "space_group": "Amm2", "property": "orbital make-up of the electronic states", "method": {"name": "r²SCAN, with Löwdin's projections of the states", "program": "our DFT code", "known_error": "In our tests on 61 crystals, our DFT code and VASP agreed within 0.05 eV on a centre and 1 point on a share nine times in ten, but another choice of orbitals often changes a share by 10 to 60% of itself, and typically moves a centre by 0.1 eV, or by 0.3 for an early metal's d and 0.7 for a metal's p."}, "notes": ["Our DFT code projects the states on free atoms' orbitals, made orthogonal by Löwdin's method, and our own script averages over energy, so counts and shares are approximate.", "A shell's centre is the mean energy of the middle 80% of its filled states, over all its element's atoms, and its marks are the means around their 10% and 90% points. Its count includes its share of the bonds, so a formally empty shell has one too.", "In our tests against measurement (in arXiv:1505.05245 and arXiv:2007.11150), r²SCAN put the d states of Zn and Cd 1.6 to 3.2 eV too high.", "Energies are from the Fermi level, and states are counted down to −12 eV, or −17 for Zn 3d. A shell may have gaps between its marks, so its centre is a mean and needn't be a level. Weight in a distant band can pull a mark far out, and the centre too.", "Densities of states are of both spins, and are converged to about 5%, except beside narrow peaks and in dips. Those at the Fermi level are averaged over about 0.1 eV, so beside a steep edge they take in its tail.", "The rest of the states lies in shells that aren't named, such as most elements' outer s, or in no orbital, as between the atoms. Most metals' empty p shells aren't projected on, so their neighbours' counts and shares take in part of that weight."], "values": {"filled_shells": {"Pd 4d": {"electrons_per_atom": 9.4, "centre_eV": -2.52, "lower_mark_eV": -4.5, "upper_mark_eV": -0.6}, "Zn 3d": {"electrons_per_atom": 10.0, "centre_eV": -6.95, "lower_mark_eV": -7.1, "upper_mark_eV": -6.3}}, "states_at_the_fermi_level_per_eV_per_atom": 0.94, "mean_states_per_eV_per_atom_in_ranges_from_the_fermi_level": {"−1.5 to 0 eV": 1.56, "−0.3 to 0 eV": 1.28, "0 to 0.3 eV": 0.59, "0 to 1.5 eV": 0.35}, "shares_at_the_fermi_level_percent": {"Pd 4d": 90, "the rest": 10}, "states_at_the_fermi_level_per_eV_per_atom_of_its_element": {"Pd 4d": 1.04, "Zn 3d": 0.007}}, "structure": {"cell": {"a": 7.817, "b": 7.59, "c": 7.884}, "sites": [["Pd", "2a", 0, 0, 0], ["Pd", "2a", 0, 0, 0.497], ["Pd", "2b", 0.5, 0, 0.0037], ["Pd", "4c", 0.2554, 0, 0.247], ["Pd", "4d", 0, 0.2455, 0.7483], ["Pd", "4e", 0.5, 0.2272, 0.7416], ["Pd", "8f", 0.2545, 0.2436, 0.4989], ["Zn", "2b", 0.5, 0, 0.4767], ["Zn", "4c", 0.2419, 0, 0.7565]], "relaxed_in": "r²SCAN", "starting_structure": "a calculated one from the Alexandria database"}, "ground_state": {"method": "r²SCAN", "program": "our DFT code", "energy_above_hull_meV_per_atom": 15, "magnetic_order": "none"}, "notes_on_the_results": {"notes": ["Within 1.5 eV of the Fermi level the density of states, per eV and atom and averaged over about 0.1 eV, is highest (1.92) at −1.35 eV. Within 1.5 eV of the Fermi level it is lowest (0.21) at the upper end of that range."]}, "run_times": {"this_property": ["Our DFT code, r²SCAN single point with density of states (16 atoms, 245 k-points, 1,296-point k-mesh for the density of states): 96 s on 16 vCPUs (AMD EPYC)."]}}